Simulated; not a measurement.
{"formula": "SrLaGa3", "space_group": "Cmcm", "property": "optical response and colour of a metal", "method": {"name": "r²SCAN", "program": "dft", "known_error": "In our tests on 21 metals, its reflectance near 633 nm missed the measured one by 4 percentage points in the median, but by 19 to 28 in copper, TiN and AuAl₂, and in an earlier test by 38 in VN."}, "notes": ["The spectrum is that of independent particles, without local fields or spin–orbit coupling. The free electrons' damping isn't calculated, but taken as 0.1 eV. The transitions between bands are smeared by 0.1 eV, and their lifetimes, which would smooth peaks and dips, are left out.", "A reflectance is a flat surface's at normal incidence, and the colour is that of its mirror reflection in daylight. They and ε are means over polarisations. The film is free-standing and has that mean ε, and the sunlight is AM1.5G. The sphere is far smaller than the wavelength, and a value for a range is a mean over photon energy.", "r²SCAN misplaces the f levels of La, so the transitions from or to them are unreliable.", "The lowest plasmon is taken as the first energy at which ε₁ rises through zero with an ε₂ under 2, or under 5 if that zero is sharp. The strongest peak of energy loss can lie far higher. Over 8 eV ε₁ often grazes zero, so the plasmon can be many eV wide, and another zero could have counted. Its energy hasn't been tested against measurement."], "structure": {"cell": {"a": 4.526, "b": 27.284, "c": 4.322}, "sites": [["Sr", "4c", 0, 0.201, 0.25], ["La", "4c", 0, 0.9323, 0.25], ["Ga", "4c", 0, 0.3371, 0.25], ["Ga", "4c", 0, 0.523, 0.25], ["Ga", "4c", 0, 0.6138, 0.25]], "relaxed_in": "r²SCAN", "starting_structure": "a calculated one from the Alexandria database"}, "values": {"unscreened_plasma_energy_of_free_electrons_eV": 2.68, "least_unscreened_plasma_energy_over_polarisations_eV": 1.2, "polarisation_of_plasmon_and_onset": "along c", "lowest_plasmon_eV": 12.25, "interband_onset_eV": null, "reflectance_percent": {"450 nm": 46, "550 nm": 48, "633 nm": 48, "650 nm": 48}, "permittivity_at_633_nm": {"ε1": 3.9, "ε2": 19}, "interband_ε2": {"0.5 eV": 18, "0.75 eV": 21, "1 eV": 23, "1.25 eV": 20, "1.5 eV": 18, "2 eV": 19, "3 eV": 11, "5 eV": 7.3}, "colour_CIELAB": {"L*": 75, "a*": 1, "b*": 2, "C*": 2}, "sunlight_absorbed_by_an_opaque_piece_percent": 51, "daylight_through_a_10_nm_film_percent": 28, "width_of_hyperbolic_range_eV": 0.0, "absorption_of_a_small_sphere_in_water_um2_per_um3": {"400 to 700 nm": 17, "700 to 1350 nm": 6.0}, "mean_interband_ε2_from_800_to_2500_nm": 21}, "ground_state": {"method": "r²SCAN", "program": "dft", "energy_above_hull_meV_per_atom": 11, "magnetic_order": "none"}, "notes_on_the_results": {"notes": ["The free electrons' plasma energy is 2.68 eV (3.0 along a, 1.2 along b and 3.3 along c). The plasmon is given for light polarised along c, where the crystal conducts best. That polarisation's ε₁ first rises through zero at 0.55 eV, but with an ε₂ of 16 that is too damped to count as a plasmon. The lowest zero that is sharp, or has little loss, is the plasmon at 12.25 eV.", "Up to 8 eV, the mean ε₂ of the transitions between bands has a local peak of 23 at 1.0 eV. For light polarised along c, the ε₂ of the transitions between bands is already over 1 at 0.3 eV, the lowest energy that is looked at, so no onset is given. A clear window, in which it stays under 1 just above the plasmon, is looked for only where the plasmon lies under 5 eV.", "At 633 nm, by axis, ε is 5.8 + 11i along a, 4.0 + 24i along b and 2.1 + 21i along c. Depending on the polarisation, it reflects 39% along a, 54% along b and 53% along c, a contrast of 15 points.", "The absorption of a small sphere of it in water has no strong, clear peak between 0.5 and 5 eV, but rises to 66 μm² per μm³ by 5 eV. The sphere's plasmon needs ε₁ near −3.5 and a small ε₂.", "From 2.08 eV to 4.83 eV, ε₁ is negative for one polarisation and positive for another, and that is the widest of several such stretches. But to count as hyperbolic it has to be larger in size than ε₂ in both, and no such range is 0.05 eV wide. Within that stretch it comes nearest at 2.84 eV, where ε is 4.0 + 10i along a, −0.81 + 13i along b and −4.7 + 12i along c."]}, "run_times": {"this_property": ["r²SCAN single point with independent-particle optics (10 atoms, 240 k-points, 170 bands, k·p interpolation between the k-points): 3.2 min on 4 vCPUs (AMD EPYC)."]}}